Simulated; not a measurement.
{"formula": "HfTiRh2", "space_group": "Fm-3m", "property": "plasma frequency and Fermi velocity", "method": {"name": "r²SCAN", "program": "The DFT code and BoltzTraP2 26.3.1", "known_error": "In our tests on 28 metals, its plasma frequencies missed the measured ones by 13% in the median and were mostly too high, most of all in the magnets Fe and FeSn, at 1.7 and 2.6 times the measured."}, "notes": ["BoltzTraP2 interpolated the bands from 680 irreducible k-points. The sums over the Fermi surface are at 300 K, without spin–orbit coupling. The plasma frequency is Drude's, unscreened. All electrons are taken to have one mean free path λ, which isn't calculated. Correlations that make electrons heavier are left out."], "values": {"plasma_frequency_eV": 6.11, "rms_fermi_velocity_1e5_m_per_s": 4.48, "resistivity_times_mean_free_path_1e-16_ohm_m2": 6.13}, "structure": {"cell": {"a": 6.354}, "sites": [["Hf", "4a", 0, 0, 0], ["Ti", "4b", 0.5, 0.5, 0.5], ["Rh", "8c", 0.25, 0.25, 0.25]], "relaxed_in": "r²SCAN", "starting_structure": "a calculated one from the Alexandria database"}, "ground_state": {"method": "r²SCAN", "program": "dft", "energy_above_hull_meV_per_atom": 88, "magnetic_order": "none"}, "notes_on_the_results": {"notes": ["On their own k-mesh, these sums have 1.14 states per eV and atom at the Fermi level."]}, "run_times": {"this_property": ["r²SCAN single point with band energies, 7 runs (4 atoms, 9×9×9 k-mesh): from 8 s (bands at 120 k-points) to 30 s (bands at 320 k-points) on 4 vCPUs (Intel Xeon), summing to 2.2 min.", "BoltzTraP2, band interpolation and Boltzmann transport, 4 runs (4 atoms, 5 bands): from 6 s (56 irreducible k-points) to 12 s (680 irreducible k-points) on 4 vCPUs (AMD EPYC), summing to 36 s.", "Together these used 11 vCPU-minutes."]}}